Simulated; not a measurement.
{"formula": "MnNb4S8", "space_group": "P6_3/mmc", "property": "magnetocrystalline anisotropy and orbital moments", "method": {"name": "r²SCAN with spin–orbit coupling, in the projected form, by second variation, summed by tetrahedra", "program": "dft", "known_error": "On 20 ferromagnetic metals in our tests, given their measured structures and orders, it had the measured easy direction for 16 and the anisotropy constant within a factor of two for 10, but another order can reverse its sign. r²SCAN has no unique form for spins that can tilt. On 60 random magnets with small cells, in the DFT code but with smearing, older PAW data and coarser k-meshes, the spin–orbit part in its multicollinear form, which we trust less, differed from the projected form's by a median of 21%, and had the other sign for 6. In the projected form, second variation came within 10% of self-consistent runs for 56 of the 58 of those that had both."}, "notes": ["The anisotropy is for 0 K, and includes the dipolar energy. We haven't tested the orbital moments against measurements.", "An element's sites are numbered as they come in the structure.", "The remaining notes are on the crystal's structure and ground state.", "Without a U, r²SCAN can turn an insulating sulfide or selenide with moments into a metal, as r²SCAN did GaV₄S₈ in our tests, though most such metals had no gap in HSE06 either.", "r²SCAN can give a metal moments that are too large, or that the real one lacks, and can choose the wrong order."], "caution": "Some of these results are doubtful; see the notes after them.", "structure": {"cell": {"a": 6.714, "c": 12.489}, "sites": [["Mn", "2a", 0, 0, 0], ["Nb", "2b", 0, 0, 0.25], ["Nb", "6h", 0.5064, 1.0128, 0.25], ["S", "4f", "1/3", "2/3", 0.6224], ["S", "12k", 0.168, 0.336, 0.1262]], "relaxed_in": "r²SCAN", "starting_structure": "a measured one from the Crystallography Open Database"}, "values": {"anisotropy_constant_MJ_per_m3": -0.39, "anisotropy_energy_meV_per_magnetic_atom": -0.59, "easy_plane_at_right_angles_to": "c", "direction_is_clear_of_the_k_point_error": true, "spin_magnetisation_T": 0.18, "orbital_moments_μB": {"spins along c": {"Mn": 0.006, "Nb1": 0.006, "Nb2": 0.007}, "spins along a": {"Mn": 0.011, "Nb1": -0.004, "Nb2": -0.001}}}, "measured": ["The measured direction of the moments is in the basal plane, at 2 K, by magnetometry, on a single crystal (Polesya et al., arXiv:2003.11678, 2020).", "A measured direction is that of the real order, which may not be the calculated one, and can change with temperature.", "Measured: net moment 0.323 μB/atom (at 2 K, by magnetometry, on a single crystal).", "Measured: saturation moment per atom 0.3231 μB (2H-NbS2 intercalate with 2a x 2a Mn superstructure, single crystal, 2 K, SQUID-VSM magnetometry)."], "ground_state": {"method": "r²SCAN", "program": "dft", "energy_above_hull_meV_per_atom": 0, "magnetic_order": "ferromagnetic"}, "notes_on_the_results": {"notes": ["Spin–orbit coupling is added to the collinear state by second variation. In r²SCAN the spin moments within atomic spheres are Mn 4.08, Nb1 −0.14, Nb2 −0.09 μB.", "The spins lie in the plane at right angles to c. Along c they cost 0.59 meV per magnetic atom more, so K = −0.390 MJ/m³, to within about 0.187 from the k-points and how they are summed.", "In meV per magnetic atom, the energy along a less that along c is made of −0.010 from spin–orbit coupling in second variation with smearing, −0.569 from removing the smearing and −0.015 from the dipolar fields between the atoms (without a sample's shape). Half the change in each element's spin–orbit energy is Mn −0.163, Nb +0.166, S −0.009. That splits what two elements cause together equally between them, and would add up to the first part if second order were exact. The shares leave out what removing the smearing adds, so they are at best a rough guide to which element causes the anisotropy.", "Orbital moments are means over a site's atoms, projected on orthogonalised (Löwdin) atomic orbitals, in second variation, and positive where parallel to the atom's spin.", "The anisotropy field 2|K|/M would be 5.5 T, but no field, magnetic hardness or energy product is given as a value where μ₀M is under 0.2 T.", "The elements' parts nearly cancel, so second variation may be far off a self-consistent result.", "The dipolar part is summed over the spin density of the run without spin–orbit coupling. It leaves out each atom's field on itself, taking an atom to be all the points that lie nearest to it. With touching spheres as the atoms, it would be −0.02 meV per magnetic atom, in place of −0.01.", "In its projected form, r²SCAN sees the spin density only along the direction that is being tested, so a tilt of the spins away from that direction has no exchange field.", "The finest k-mesh has 2,916 points. The directions' energies are summed on it by tetrahedra, which have no smearing but converge more slowly with the k-mesh. The density, the spin and orbital moments and the elements' shares have a Gaussian smearing of 0.1 eV. The PAW data and the cutoff, of 528 eV, are the defaults of the DFT code."]}, "run_times": {"this_property": ["r²SCAN single point (26 atoms, 108 k-points, spin-polarised): 27 s on 8 vCPUs (Intel Xeon).", "NumPy and SciPy, dipolar sum over the spin density: 21 s on 8 vCPUs (Intel Xeon).", "r²SCAN single point with force-theorem magnetic anisotropy, continued from the converged state, 2 runs (26 atoms, 108 k-points, spin-polarised): 2.7 min (864-point k-mesh for the non-self-consistent bands) and 5.7 min (2,916-point k-mesh for the non-self-consistent bands) on 8 vCPUs (Intel Xeon).", "Together these used 74 vCPU-minutes."]}}